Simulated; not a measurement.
{"material": "NbSe3", "space_group": "P2_1/m (11)", "method": "Plane-wave PAW DFT in our DFT code, on a perfect, fully ordered crystal, which may really be disordered, or stable only at another pressure or temperature. The main method, r²SCAN, relaxed it at 0 K within its space group, and searched its primitive cell for a lower electronic or magnetic state. Its Fermi surface is in r²SCAN, PBEsol, LAK (the meta-GGA of Lebeda, Aschebrock and Kümmel), HSE06 and r²SCAN with spin–orbit coupling, all from that structure and any moments, with no further search. Spin–orbit coupling is left out unless it's named. The interpolated bands were cut into sheets at a row of energies, for a thermal mean at 295 K, and Chambers's formula was summed over the electrons' semiclassical orbits on them, without magnetic breakdown. Except in any section on phonons, the scattering isn't calculated. Every state is assumed to have either the same mean free path λ or the same relaxation time, whose size then cancels from the weak-field Hall coefficient. In r²SCAN with spin–orbit coupling the sheets are the program's coarser ones, since the run with the usual ones failed. The Hall tensors for assumed scattering in r²SCAN, PBEsol, LAK, HSE06 and r²SCAN with spin–orbit coupling, at 295 and 0 K, and any bands' parts of them, come instead from further runs, in which our own code summed the weak-field limit of Chambers's formula over the sheets' triangles, with no orbits. Those sheets were cut at the usual accuracy.", "definitions": "The Hall tensor R is that of E = (R B) × J, and is negative for electrons. Its mean is a third of its trace. The Hall density is 1/|eR|, from that mean, and counts the carriers only for a single round pocket. ρλ is the resistivity times an equal path, and its mean is that of the mean conductivity. The Hall mobility is the size of the mean R over the mean resistivity, so in an anisotropic metal it mixes directions. It's left out where the anisotropy is extreme, or puts it above the mobility for every choice of axes. The ballistic conductance is per area of the named plane. x lies along a, y in the plane of a and b, and z at right angles to both.", "tests": "Our tests, as shares of a Hall tensor's largest component (or of 0.5e-10 m³/C, if that is more), for assumed scattering: in the main method, finer meshes and sheets moved about 4,000 metals' tensors at 0 K by a median 0.3%, about one in 100 by over 10%, and the worst by 56%. Our own sum over the triangles stands in for the orbits where the usual sheets failed, where ρλ differs over tenfold between directions, or where the tensors at 0 and 295 K lie very far apart. In PBEsol, VASP with BoltzTraP2 repeated 131 cells of up to 8 atoms within a median 2.5% for equal paths and 5% for equal times, though a tenth were over about 20% off, and the worst 73%. The finer settings moved the mean transverse magnetoresistance at 100 T nm by a median 0.3% of itself and up to 20%, where it's over 0.001%. HSE06's k-mesh is twice as coarse as the others', and neither it nor the phonons' meshes were tested.", "lab_check": "Our Hall coefficients missed their lab check, which was fixed beforehand for equal paths. In 15 nonmagnetic compounds at room temperature, two of them silicides and none an aluminide, the main method's differed from the measured ones by a median 59%, with one sign wrong, and 5 of 14 elements' signs were wrong too. For equal times the compounds' differed by 57%, with no sign wrong. With the phonons' own scattering they differed by 39%, with no sign wrong, in the 14 that gave a value. Most of the measurements are of films or were read off figures, and three doubtful ones were left out. Other studies of three of our worst misses, which we looked for only afterwards, differ from those used by up to tenfold and lie nearer to ours, so these figures may overstate our errors up to twofold.", "series": ["The Nb–Se system: Hall coefficients"], "doubts": ["Dispersion may matter to its structure, and was left out, so any weakly bound layers or chains may lie too far apart.", "Some of these results are doubtful; see the notes after them."], "with_the_phonons'_scattering": "Its phonons weren't calculated, so its stability is unchecked too.", "Hall_coefficient_at_295_K_for_assumed_scattering_1e-10_m3_C": {"r²SCAN": {"equal_mean_free_paths": {"xx": -27.6, "xz": 10.2, "yy": -152.0, "zx": 3.08, "zz": -9.96, "mean": -63.0}, "equal_relaxation_times": {"xx": -4.0, "xz": 2.08, "yy": -78.6, "zx": 0.466, "zz": -5.64, "mean": -29.4}}, "PBEsol": {"equal_mean_free_paths": {"xx": -30.9, "xz": 10.1, "yy": -91.3, "zx": 3.23, "zz": -12.5, "mean": -44.9}, "equal_relaxation_times": {"xx": -8.55, "xz": 3.56, "yy": -55.2, "zx": 0.999, "zz": -7.35, "mean": -23.7}}, "LAK": {"equal_mean_free_paths": {"xx": -15.6, "xz": 6.64, "yy": -166.0, "zx": 1.81, "zz": -5.13, "mean": -62.4}, "equal_relaxation_times": {"xx": -1.39, "xz": 0.967, "yy": -98.4, "zx": 0.095, "zz": -4.35, "mean": -34.7}}, "HSE06": {"equal_mean_free_paths": {"xx": -14.6, "xz": 5.84, "yy": -182.0, "zx": 1.45, "zz": -3.95, "mean": -66.8}, "equal_relaxation_times": {"xx": -0.381, "xz": 0.914, "yy": -97.5, "zx": 0.078, "zz": -3.46, "mean": -33.8}}, "r²SCAN with spin–orbit coupling": {"equal_mean_free_paths": {"xx": -26.5, "xz": 10.0, "yy": -150.0, "zx": 3.04, "zz": -9.44, "mean": -62.0}, "equal_relaxation_times": {"xx": -3.33, "xz": 1.82, "yy": -73.7, "zx": 0.405, "zz": -5.42, "mean": -27.5}}}, "its_mean_for_equal_paths": {"sign": "All 5 methods with a value have it negative, though they share that assumption.", "range_across_methods_1e-10_m3_C": 21.9, "as_percent_of_their_mean_size": 37.0}, "from_that_mean": {"r²SCAN": {"sign": "as of electrons", "Hall_density_1e22_per_cm3": 0.0991, "Hall_density_per_atom": 0.0224}, "PBEsol": {"sign": "as of electrons", "Hall_density_1e22_per_cm3": 0.139, "Hall_density_per_atom": 0.0315}, "LAK": {"sign": "as of electrons", "Hall_density_1e22_per_cm3": 0.1, "Hall_density_per_atom": 0.0226}, "HSE06": {"sign": "as of electrons", "Hall_density_1e22_per_cm3": 0.0934, "Hall_density_per_atom": 0.0211}, "r²SCAN with spin–orbit coupling": {"sign": "as of electrons", "Hall_density_1e22_per_cm3": 0.101, "Hall_density_per_atom": 0.0228}}, "by_band_in_r²SCAN_for_equal_paths": {"about": "The bands near the Fermi level, upwards in energy, but for those with next to no part. Two that a screw axis sticks together on a face of the zone count as one.", "bands": [{"percent_of_the_conductivity": 47.7, "part_of_the_mean_Hall_coefficient_1e-10_m3_C": -4.12}, {"percent_of_the_conductivity": 48.7, "part_of_the_mean_Hall_coefficient_1e-10_m3_C": -13.3}, {"percent_of_the_conductivity": 3.6, "part_of_the_mean_Hall_coefficient_1e-10_m3_C": -45.6}]}, "magnetoresistance": {"about": "The rise of the resistivity in a field, in % and to no finer than 0.001, for equal paths. It depends only on the field times the path. A mean is over fields and currents along x, y and z. These values have no lab check.", "transverse_mean": {"r²SCAN": {"100 T nm": 2.9, "1000 T nm": 160.0}, "PBEsol": {"100 T nm": 2.9, "1000 T nm": 160.0}, "LAK": {"100 T nm": 2.9, "1000 T nm": 170.0}, "HSE06": {"100 T nm": 2.9, "1000 T nm": 170.0}, "r²SCAN with spin–orbit coupling": {"100 T nm": 2.7, "1000 T nm": 160.0}}, "longitudinal_mean": {"r²SCAN": {"100 T nm": 1.0, "1000 T nm": 23.0}, "PBEsol": {"100 T nm": 1.2, "1000 T nm": 25.0}, "LAK": {"100 T nm": 1.1, "1000 T nm": 26.0}, "HSE06": {"100 T nm": 0.98, "1000 T nm": 26.0}, "r²SCAN with spin–orbit coupling": {"100 T nm": 0.93, "1000 T nm": 23.0}}, "in_r²SCAN_at_100_T_nm": {"field along x": {"current along x": 0.78, "current along y": 0.095, "current along z": 6.4}, "field along y": {"current along x": 0.47, "current along y": 0.001, "current along z": 0.79}, "field along z": {"current along x": 9.3, "current along y": 0.13, "current along z": 2.3}}}, "Fermi_surface": {"r²SCAN": {"rho_lambda_1e-16_ohm_m2": {"xx": 326.0, "xz": 10.9, "yy": 25.3, "zx": 10.9, "zz": 1140.0, "mean": 69.1}, "mean_speed_1e5_m_s": 4.04, "ballistic_conductance_1e15_S_m2": {"(001)": 0.0227, "(100)": 0.0466, "(010)": 0.206, "(110)": 0.194, "(101)": 0.0368, "(011)": 0.201, "(111)": 0.185}}, "PBEsol": {"rho_lambda_1e-16_ohm_m2": {"xx": 273.0, "xz": -2.91, "yy": 25.0, "zx": -2.91, "zz": 839.0, "mean": 66.9}, "mean_speed_1e5_m_s": 3.8, "ballistic_conductance_1e15_S_m2": {"(001)": 0.0276, "(100)": 0.0523, "(010)": 0.211, "(110)": 0.199, "(101)": 0.0421, "(011)": 0.205, "(111)": 0.19}}, "LAK": {"rho_lambda_1e-16_ohm_m2": {"xx": 359.0, "xz": 51.7, "yy": 25.7, "zx": 51.7, "zz": 1620.0, "mean": 70.8}, "mean_speed_1e5_m_s": 4.17, "ballistic_conductance_1e15_S_m2": {"(001)": 0.0192, "(100)": 0.0438, "(010)": 0.203, "(110)": 0.191, "(101)": 0.0339, "(011)": 0.197, "(111)": 0.182}}, "HSE06": {"rho_lambda_1e-16_ohm_m2": {"xx": 437.0, "xz": 64.4, "yy": 25.6, "zx": 64.4, "zz": 2240.0, "mean": 71.8}, "mean_speed_1e5_m_s": 5.04, "ballistic_conductance_1e15_S_m2": {"(001)": 0.0164, "(100)": 0.0391, "(010)": 0.202, "(110)": 0.19, "(101)": 0.0301, "(011)": 0.196, "(111)": 0.181}}, "r²SCAN with spin–orbit coupling": {"rho_lambda_1e-16_ohm_m2": {"xx": 343.0, "xz": 10.2, "yy": 25.4, "zx": 10.2, "zz": 1200.0, "mean": 69.5}, "mean_speed_1e5_m_s": 4.01, "ballistic_conductance_1e15_S_m2": {"(001)": 0.0221, "(100)": 0.0452, "(010)": 0.206, "(110)": 0.194, "(101)": 0.0357, "(011)": 0.2, "(111)": 0.185}}}, "at_0_K": {"Hall_coefficient_1e-10_m3_C": {"r²SCAN": {"equal_mean_free_paths": {"xx": -35.6, "xz": 14.3, "yy": -186.0, "zx": 4.35, "zz": -10.5, "mean": -77.2}, "equal_relaxation_times": {"xx": -3.04, "xz": 2.08, "yy": -79.4, "zx": 0.461, "zz": -4.73, "mean": -29.0}}, "PBEsol": {"equal_mean_free_paths": {"xx": -35.8, "xz": 12.6, "yy": -110.0, "zx": 4.03, "zz": -12.6, "mean": -52.9}, "equal_relaxation_times": {"xx": -10.4, "xz": 4.92, "yy": -60.2, "zx": 1.41, "zz": -7.29, "mean": -25.9}}, "LAK": {"equal_mean_free_paths": {"xx": 2.51, "xz": -0.101, "yy": -117.0, "zx": -0.113, "zz": 0.515, "mean": -37.9}, "equal_relaxation_times": {"xx": 1.59, "xz": -0.106, "yy": -98.7, "zx": -0.195, "zz": -3.37, "mean": -33.5}}, "HSE06": {"equal_mean_free_paths": {"xx": 2.08, "xz": -0.083, "yy": -115.0, "zx": -0.079, "zz": 0.378, "mean": -37.4}, "equal_relaxation_times": {"xx": 1.98, "xz": 0.068, "yy": -95.1, "zx": -0.126, "zz": -2.83, "mean": -32.0}}, "r²SCAN with spin–orbit coupling": {"equal_mean_free_paths": {"xx": -34.9, "xz": 14.6, "yy": -187.0, "zx": 4.44, "zz": -9.99, "mean": -77.4}, "equal_relaxation_times": {"xx": -1.6, "xz": 1.52, "yy": -72.7, "zx": 0.307, "zz": -4.37, "mean": -26.2}}}, "largest_change_of_a_component_with_finer_meshes_and_sheets_in_r²SCAN": {"equal_mean_free_paths": {"1e-10_m3_C": 1.1, "percent_of_the_largest_component": 0.6}, "equal_relaxation_times": {"1e-10_m3_C": 0.14, "percent_of_the_largest_component": 0.2}}}, "copper_calculated_likewise": {"Hall_coefficient_at_295_K_1e-10_m3_C": {"with_the_phonons'_scattering": {"r²SCAN": -0.399, "PBEsol": -0.389, "RPBE": -0.477}, "equal_mean_free_paths": {"r²SCAN": -0.357, "PBEsol": -0.358, "LAK": -0.35, "HSE06": -0.375}, "equal_relaxation_times": {"r²SCAN": -0.452, "PBEsol": -0.453, "LAK": -0.444, "HSE06": -0.472}}, "transverse_magnetoresistance_at_100_T_nm_percent": {"r²SCAN": 0.027, "PBEsol": 0.027, "LAK": 0.027, "HSE06": 0.028}}, "structure_in_r²SCAN": {"conventional_cell": {"lengths_A": [10.3379, 3.5117, 15.8361], "angles_deg": [90.0, 109.11, 90.0]}, "primitive_vectors_A": [[10.3379, 0.0, 0.0], [0.0, 3.5117, 0.0], [-5.1857, 0.0, 14.963]], "fractional_sites": [["Nb", 0.0329, 0.25, 0.3838], ["Nb", 0.9671, 0.75, 0.6162], ["Nb", 0.3387, 0.25, 0.0389], ["Nb", 0.6613, 0.75, 0.9611], ["Nb", 0.3838, 0.25, 0.7079], ["Nb", 0.6162, 0.75, 0.2921], ["Se", 0.1214, 0.25, 0.5675], ["Se", 0.8786, 0.75, 0.4325], ["Se", 0.4145, 0.25, 0.2221], ["Se", 0.5855, 0.75, 0.7779], ["Se", 0.4605, 0.25, 0.9069], ["Se", 0.5395, 0.75, 0.0931], ["Se", 0.5883, 0.25, 0.4089], ["Se", 0.4117, 0.75, 0.5911], ["Se", 0.7616, 0.25, 0.5838], ["Se", 0.2384, 0.75, 0.4162], ["Se", 0.7796, 0.25, 0.252], ["Se", 0.2204, 0.75, 0.748], ["Se", 0.8236, 0.25, 0.0739], ["Se", 0.1764, 0.75, 0.9261], ["Se", 0.8301, 0.25, 0.9259], ["Se", 0.1699, 0.75, 0.0741], ["Se", 0.936, 0.25, 0.7333], ["Se", 0.064, 0.75, 0.2667]]}, "notes_on_the_results": {"doubts": ["In HSE06 the program warned of a possible lower state, with a gap or unpaired spins, though true metals can get that warning too. None was searched for.", "In r²SCAN its ρλ differs 45-fold between directions, so a polycrystal's Hall coefficient can lie far from this mean.", "In r²SCAN, PBEsol, LAK, HSE06 and r²SCAN with spin–orbit coupling it conducts so poorly in some direction that the Hall components with the current or the Hall voltage along it, and so their mean, may be numerically unsure."]}, "run_times": ["r²SCAN relaxation of the crystal, with a search for lower electronic states, in our DFT code (24 atoms): 782 s on 32 vCPUs (Intel Xeon).", "r²SCAN Fermi sheets at 295 K, with their orbits in a magnetic field, in our DFT code (24 atoms): 201 s on 16 vCPUs (Intel Xeon).", "r²SCAN Fermi sheets at 0 K, with their orbits in a magnetic field, in our DFT code, 2 runs (24 atoms): 65 to 155 s each on 16 vCPUs (AMD EPYC).", "PBEsol Fermi sheets at 295 K, with their orbits in a magnetic field, in our DFT code (24 atoms): 92 s on 16 vCPUs (AMD EPYC).", "PBEsol Fermi sheets at 0 K, with their orbits in a magnetic field, in our DFT code (24 atoms): 56 s on 16 vCPUs (AMD EPYC).", "LAK Fermi sheets at 295 K, with their orbits in a magnetic field, in our DFT code (24 atoms): 425 s on 16 vCPUs (Intel Xeon).", "LAK Fermi sheets at 0 K, with their orbits in a magnetic field, in our DFT code (24 atoms): 283 s on 16 vCPUs (Intel Xeon).", "HSE06 Fermi sheets at 295 K, with their orbits in a magnetic field, in our DFT code (24 atoms): 487 s on 16 vCPUs (Intel Xeon).", "HSE06 Fermi sheets at 0 K, with their orbits in a magnetic field, in our DFT code (24 atoms): 199 s on 16 vCPUs (AMD EPYC).", "r²SCAN with spin–orbit coupling Fermi sheets at 295 K, with their orbits in a magnetic field, in our DFT code, in which at least one calculation stopped for want of memory, 2 runs: 192 to 198 s each on 16 vCPUs (AMD EPYC).", "r²SCAN with spin–orbit coupling Fermi sheets at 295 K, with their orbits in a magnetic field, in our DFT code (24 atoms): 231 s on 32 vCPUs (AMD EPYC 9755).", "r²SCAN with spin–orbit coupling Fermi sheets at 0 K, with their orbits in a magnetic field, in our DFT code, in which at least one calculation stopped for want of memory: 265 s on 16 vCPUs (AMD EPYC).", "r²SCAN with spin–orbit coupling Fermi sheets at 0 K, with their orbits in a magnetic field, in our DFT code (24 atoms): 321 s on 32 vCPUs (AMD EPYC 9755).", "r²SCAN Fermi sheets at 295 K, for the sum over their triangles, in our DFT code (24 atoms): 239 s on 16 vCPUs (AMD EPYC).", "PBEsol Fermi sheets at 295 K, for the sum over their triangles, in our DFT code (24 atoms): 467 s on 16 vCPUs (Intel Xeon).", "LAK Fermi sheets at 295 K, for the sum over their triangles, in our DFT code (24 atoms): 731 s on 16 vCPUs (Intel Xeon).", "HSE06 Fermi sheets at 295 K, for the sum over their triangles, in our DFT code (24 atoms): 593 s on 16 vCPUs (AMD EPYC).", "r²SCAN with spin–orbit coupling Fermi sheets at 295 K, for the sum over their triangles, in our DFT code, in which at least one calculation stopped for want of memory: 201 s on 16 vCPUs (Intel Xeon).", "r²SCAN with spin–orbit coupling Fermi sheets at 295 K, for the sum over their triangles, in our DFT code (24 atoms): 939 s on 32 vCPUs (Intel Xeon).", "r²SCAN Fermi sheets at 0 K, for the sum over their triangles, in our DFT code (24 atoms): 198 s on 16 vCPUs (AMD EPYC)."]}